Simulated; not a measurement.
{"formula": "Ca8Bi5Te", "space_group": "I-4", "property": "relaxed structure and formation energy", "method": {"name": "r²SCAN+rVV10", "program": "dft"}, "notes": ["A learned potential took the relaxation's first steps, and DFT finished it. No distortion of lower symmetry was looked for, except any that an order of spins or orbitals brings, so the crystal may be unstable against one.", "The hull is built from a list of measured and predicted phases of these elements, in the same method. Most of those were relaxed by a learned potential and then loosely by DFT, which in a few left the potential's cell as it was.", "Without spin–orbit coupling, which lowers free atoms of Tl, Pb, Bi and Po, the cohesive energy is too high.", "The states at the Fermi level are averaged over about 0.1 eV.", "A label such as Ca1 counts that element's sites, in the structure's order.", "The formation energy is relative to fcc Ca, rhombohedral Bi and trigonal Te.", "Our list of phases has no other structure of this formula, so none was compared."], "values": {"formation_energy_eV_per_atom": -1.178, "energy_above_hull_meV_per_atom": 0, "cohesive_energy_eV_per_atom": 3.53, "band_gap_eV": 0.0, "states_at_fermi_level_per_eV_per_atom": 0.44, "unenhanced_sommerfeld_coefficient_mJ_per_K2_per_mol_of_atoms": 1.04, "density_g_per_cm3": 5.66, "volume_Å3_per_atom": 31.29, "magnetic_order": "none", "formation_energy_with_spin_orbit_eV_per_atom": -1.175, "band_gap_with_spin_orbit_eV": 0.0, "states_at_fermi_level_with_spin_orbit_per_eV_per_atom": 0.33, "dimensions_of_bonding": 3, "is_polar": false, "nearest_neighbours_Å": {"Ca–Bi": 3.2, "Ca–Te": 3.21}, "neighbours": {"Ca1": "1 Te at 3.21 Å, 5 Bi at 3.21 to 3.45 Å and 3 Ca (1 at 3.63, 1 at 3.64 and 1 at 3.69 Å)", "Ca2": "5 Bi at 3.20 to 3.40 Å, 1 Te at 3.45 Å and 3 Ca (1 at 3.64, 1 at 3.67 and 1 at 3.69 Å)", "Bi1": "8 Ca (4 at 3.22 and 4 at 3.40 Å)", "Bi2": "8 Ca at 3.20 to 3.45 Å", "Te": "8 Ca (4 at 3.21 and 4 at 3.45 Å)"}, "lowest_mixture_of_other_formulas": [{"formula": "Ca4Bi2Te", "space_group": "I-42d", "share_of_atoms": 0.5, "formation_energy_eV_per_atom": -1.32, "structure_is_by_analogy": true}, {"formula": "Ca5Bi4", "space_group": "Cmce", "share_of_atoms": 0.321, "formation_energy_eV_per_atom": -1.022, "structure_is_from": "our own calculations"}, {"formula": "Ca3Bi2", "space_group": "Pnma", "share_of_atoms": 0.179, "formation_energy_eV_per_atom": -1.056, "structure_is_from": "our own calculations"}], "energy_above_that_mixture_meV_per_atom": 0}, "structure": {"cell": {"a": 9.56, "c": 9.586}, "sites": [["Ca", "8g", 0.0719, 0.176, 0.3002], ["Ca", "8g", 0.076, 0.3236, 0.945], ["Bi", "2a", 0, 0, 0], ["Bi", "8g", 0.1271, 0.2514, 0.6225], ["Te", "2c", 0, 0.5, 0.25]], "relaxed_in": "r²SCAN+rVV10", "before_relaxation": {"source": "a calculated one from the Alexandria database", "space_group": "I-4", "cell": {"a": 9.66, "c": 9.7}, "sites": [["Ca", "8g", 0.0711, 0.177, 0.3003], ["Ca", "8g", 0.0762, 0.3235, 0.9448], ["Bi", "2a", 0, 0, 0], ["Bi", "8g", 0.127, 0.2516, 0.6223], ["Te", "2c", 0, 0.5, 0.25]]}}, "notes_on_the_results": {"notes": ["The values with spin–orbit coupling rest on a further run, with no atom moved. All the others leave it out. The coupling's change in the states at the Fermi level is only rough, above all near a band's edge, since its tetrahedra aren't corrected for the bands' curvature.", "The relaxed crystal is itself among the listed phases, one from Alexandria.", "No moments survive from a start with parallel spins.", "Its Fermi level lies about 0.5 eV below a gap of about 1.3 eV, with 1 hole between them for every 14 atoms."], "on_the_method": {"known_error": "On compounds with a large volume per atom in our tests, it missed measured formation enthalpies by 0.06 eV per atom and volumes by 1.7% on average. Its competing phases and elements may have used any of our builds. Put on one zero, their energies agreed within 0.13 meV per atom in nine of ten, but about one magnetic run in fifty ended in another state."}}, "run_times": {"relaxation_and_ground_state": ["The learned potential PET-MAD, first guess at the structure, which DFT may not use (14 atoms): 10 s on 4 vCPUs (AMD EPYC).", "r²SCAN+rVV10 single point, 2 runs (14 atoms): 21 s (3×3×3 k-mesh, spin-polarised) and 22 s (72 k-points, light settings) on 4 vCPUs (AMD EPYC).", "r²SCAN+rVV10 single point, 2 runs (14 atoms): 9 s (72 k-points, spin-polarised, light settings) and 17 s (6×6×6 k-mesh) on 16 vCPUs (AMD EPYC).", "r²SCAN+rVV10 relaxation (14 atoms, 96 k-points, 4 steps): 16 s on 16 vCPUs (AMD EPYC).", "r²SCAN+rVV10 single point with band energies (14 atoms, 96 k-points, bands at 89 k-points): 30 s on 16 vCPUs (AMD EPYC).", "r²SCAN+rVV10 single point with density of states (14 atoms, 45 k-points, 360-point k-mesh for the density of states): 17 s on 16 vCPUs (AMD EPYC).", "r²SCAN+rVV10+SOC single point with density of states (14 atoms, 45 k-points, 360-point k-mesh for the density of states): 58 s on 16 vCPUs (AMD EPYC).", "Together these used 43 vCPU-minutes."]}}